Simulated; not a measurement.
{"formula": "Ge", "crystal": "Ge", "space_group": "Fd-3m", "property": "how much a point defect lowers the lattice thermal conductivity", "of": {"defect": "S on Ge's site", "site": "8a (0.125, 0.125, 0.125)", "charge": 2, "unpaired_electrons": 0, "guest's_distance_from_that_site_in_r²SCAN_Å": 0.0, "masses_amu": {"S": 32.1, "Ge": 72.6}, "1e20_per_cm3_as_percent_of_the_atoms": 0.23}, "series": ["Defects on Ge's site in Ge, at a charge of +2, as scatterers of heat", "S on Ge's site in Ge, at each charge, as a scatterer of heat", "S on Ge's site in different crystals, at a charge of +2, as a scatterer of heat"], "method": {"programs": "VASP 6.6.1 for the forces, phono3py 4.13 for three-phonon scattering and the Boltzmann equation, FourPhonon 1.3 for four-phonon scattering, and our own scripts for the sum over the three lowest branches, isotope scattering (by Tamura's formula), relaxations, force constants and T-matrix", "steps": ["The defect's spin and starting structure were taken from a separate search of ours in VASP, among several structures.", "It was relaxed in r²SCAN in supercells of 64 and 216 sites, and from r²SCAN's structure in HSE06 and in PBEsol in 64, each at that method's own lattice constants, in a uniform background charge. Since one k-point can distort a defect in the small supercell, r²SCAN relaxed it there with 4 symmetric ones, and the force that one alone then leaves was taken out of the other two methods' relaxations. Its distances and stretching constants are given for the large supercell in r²SCAN, and for the small one in the other two.", "In each of those, force constants were calculated for the guest and its first neighbours, and for any far-moved or spin-bearing atoms and their neighbours, by moves of ±0.02 Å, with symmetry used for equivalent atoms. In r²SCAN's small supercell that was done for the nearest 17 atoms, out to about the second neighbours, and every method takes the outer ones' part from there. HSE06 and PBEsol take the change from the small supercell to the large one from r²SCAN. Further out, to about 11 Å, the change in the force constants comes from the defect's strain and the pure crystal's third-order constants.", "Each phonon's rate of scattering is the T-matrix's, which holds to all orders for one defect in an endless crystal (after Mingo and others, 2010). It's averaged over the defect's orientations, multiplied by the concentration, and added to the phonon's other rates. A rate that is given for a frequency is a weighted mean over the phonons within about 12% of it, each scaled to it as the fourth power (or within about 20% and as the square, for the pure crystal's). So near a sharp resonance it can be far from the rate at that very frequency. Mass and bonds interfere, so their separate parts don't add up to the whole. A resonance here is a frequency at which one scattering channel's phase shift rises through an odd multiple of π/2, where that channel scatters as strongly as it can. It may be sharp or very broad, and is counted only if the shift goes on by at least 0.1π before it falls back. The shifts are found with the crystal's spectrum smoothed over about 0.2% of its highest frequency, so a resonance that needs a sharper feature of that spectrum, such as a flat band's edge, isn't counted. In 200 tests on coarser grids of frequencies and wavevectors, 96% gave the same result within 3%. In the others the lowest resonance moved by up to 60%, or was found on only one grid.", "The pure crystal was relaxed in each method, at 0 K and with no thermal expansion. HSE06's was relaxed in r²SCAN with the hybrid's change in the forces and stress added, as found in a supercell of 64 atoms.", "Its harmonic force constants come from moving each atom by ±0.02 Å, in r²SCAN in a supercell of 216 atoms. HSE06's and PBEsol's are those, plus the method's own difference from r²SCAN in 64 atoms. Each supercell has one k-point, away from Γ, and a cutoff of 420 eV. The host's Ge has its d shell in the PAW core.", "Its third- and fourth-order constants were fitted to the forces in small, randomly shaken supercells, in r²SCAN and in PBEsol. HSE06 has no fit of its own. It takes r²SCAN's, with the third order multiplied by 1.01, the ratio of the two methods' cubic forces in one shaken supercell.", "The conductivity is the lattice's alone, with three-phonon, four-phonon and natural isotope scattering, and is a mean over directions unless one is named. Relaxation times were summed over a mesh of 29,791 wavevectors, except in the three lowest branches, which our own script summed over 6,000 distinct ones that crowd towards Γ. There the three- and four-phonon rates are interpolated, with the three-phonon ones near Γ calculated on meshes two and four times as fine. For longer waves than were calculated, both are taken to fall as the square of the frequency. What the full solution of the Boltzmann equation adds to the relaxation times' result was taken from a mesh of 9,261 wavevectors, and the tunnelling between branches was added."], "known_error": "This method missed our pass mark against measurements at 300 K. For 11 impurities that give few free carriers, r²SCAN's added thermal resistivity is typically off by a factor of 1.6, either way, where the mark was 1.5. The worst three are off by 2.5 to 3, and the conductivity itself typically by 22%. Of 21 pairs of their samples that differ clearly, 15 are in the right order. A twelfth impurity gave no result. It's much worse for dopants that give free carriers. For five in Si, 3C-SiC and GaN, the measured added resistivity is typically four times r²SCAN's, and can be far more, probably because the carriers' own scattering is left out. So these values aren't those of a crystal with that many free carriers. The change in the force constants is cut off beyond the nearest atoms, in every method alike. Against r²SCAN's own forces for a frozen sound wave, on ten dopants, that put the bonds' part of the scattering off by about 10% in the middle of the acoustic band, and by a typical factor of 1.5 (2.7 at worst) at the lowest frequencies tested, either way. Against published calculations of 12 defects, r²SCAN's added resistivity is within 40% for nine. For three shallow dopants it's about two to four times smaller than theirs, which we haven't explained."}, "results": {"r²SCAN": {"mean_conductivity_at_300_K_without_free_carriers_W_per_m_K": {"pure": 57.9, "1e17 per cm³": 57.9, "1e18 per cm³": 57.7, "1e19 per cm³": 55.7, "1e20 per cm³": 43.3, "1e21 per cm³": 19.6}, "defects_per_cm3_that_lower_it_by": {"a tenth": 2.9e+19, "half": 3.9e+20}, "with_1e20_defects_per_cm3": {"fall_at_300_K_percent": 25, "added_thermal_resistivity_at_300_K_m_K_per_kW": 5.8, "conductivity_at_300_K_with_part_of_the_scattering_W_per_m_K": {"the change of mass alone": 52.9, "the change of the bonds alone": 43.5}, "other_conductivities_W_per_m_K": {"at 200 K": {"pure": 90.7, "with_defects": 62.1}, "at 400 K": {"pure": 42.4, "with_defects": 33.5}, "at 600 K": {"pure": 27.0, "with_defects": 22.9}, "with boundaries that limit free paths to 20 nm, at 300 K": {"pure": 8.64, "with_defects": 7.33}, "with boundaries that limit free paths to 100 nm, at 300 K": {"pure": 19.9, "with_defects": 14.9}, "with boundaries that limit free paths to 1000 nm, at 300 K": {"pure": 37.5, "with_defects": 26.4}}, "below_which_half_of_the_heat_is_carried_by_relaxation_times_at_300_K": {"frequency_THz": {"pure": 1.7}, "free_path_nm": {"pure": 270}}, "mean_scattering_rates_of_phonons_at_300_K_per_ns": {"0.5 THz": {"by_the_defects": 0.026, "by_their_mass_alone": 0.0033, "by_their_bonds_alone": 0.023, "in_the_pure_crystal": 0.72}, "1 THz": {"by_the_defects": 0.42, "by_their_mass_alone": 0.056, "by_their_bonds_alone": 0.38, "in_the_pure_crystal": 3.2}, "1.5 THz": {"by_the_defects": 2.4, "by_their_mass_alone": 0.34, "by_their_bonds_alone": 2.3, "in_the_pure_crystal": 8.7}, "2 THz": {"by_the_defects": 17, "by_their_mass_alone": 2.2, "by_their_bonds_alone": 16, "in_the_pure_crystal": 21}, "3 THz": {"by_the_defects": 36, "by_their_mass_alone": 13, "by_their_bonds_alone": 25, "in_the_pure_crystal": 58}, "4 THz": {"by_the_defects": 20, "by_their_mass_alone": 12, "by_their_bonds_alone": 87, "in_the_pure_crystal": 55}}}, "lowest_resonance": "none up to 5 THz, below which over 90% of the pure crystal's heat is carried", "the_guest's_neighbours": [{"to": "4 Ge", "distance_Å": 2.54, "stretching_constant_eV_per_Å2": 1.1}], "Ge's_neighbours_in_the_pure_crystal": [{"to": "4 Ge", "distance_Å": 2.46, "stretching_constant_eV_per_Å2": 6.8}], "principal_stiffnesses_against_moving_that_atom_alone_eV_per_Å2": {"S": [5.0, 5.0, 5.0], "Ge in the pure crystal": [11.7, 11.7, 11.7]}}, "HSE06": {"mean_conductivity_at_300_K_without_free_carriers_W_per_m_K": {"pure": 63.6, "1e17 per cm³": 63.6, "1e18 per cm³": 63.4, "1e19 per cm³": 61.2, "1e20 per cm³": 47.7, "1e21 per cm³": 21.8}, "defects_per_cm3_that_lower_it_by": {"a tenth": 2.9e+19, "half": 4e+20}, "with_1e20_defects_per_cm3": {"fall_at_300_K_percent": 25, "added_thermal_resistivity_at_300_K_m_K_per_kW": 5.2, "conductivity_at_300_K_with_part_of_the_scattering_W_per_m_K": {"the change of mass alone": 58.1, "the change of the bonds alone": 48.2}, "other_conductivities_W_per_m_K": {"at 200 K": {"pure": 99.6, "with_defects": 68.6}, "at 400 K": {"pure": 46.5, "with_defects": 36.9}, "at 600 K": {"pure": 29.7, "with_defects": 25.2}, "with boundaries that limit free paths to 20 nm, at 300 K": {"pure": 8.86, "with_defects": 7.51}, "with boundaries that limit free paths to 100 nm, at 300 K": {"pure": 20.7, "with_defects": 15.4}, "with boundaries that limit free paths to 1000 nm, at 300 K": {"pure": 39.8, "with_defects": 28.0}}, "below_which_half_of_the_heat_is_carried_by_relaxation_times_at_300_K": {"frequency_THz": {"pure": 1.7}, "free_path_nm": {"pure": 320}}, "mean_scattering_rates_of_phonons_at_300_K_per_ns": {"0.5 THz": {"by_the_defects": 0.023, "by_their_mass_alone": 0.0032, "by_their_bonds_alone": 0.02, "in_the_pure_crystal": 0.64}, "1 THz": {"by_the_defects": 0.37, "by_their_mass_alone": 0.054, "by_their_bonds_alone": 0.33, "in_the_pure_crystal": 2.8}, "1.5 THz": {"by_the_defects": 2.0, "by_their_mass_alone": 0.32, "by_their_bonds_alone": 1.9, "in_the_pure_crystal": 8.0}, "2 THz": {"by_the_defects": 15, "by_their_mass_alone": 2.1, "by_their_bonds_alone": 14, "in_the_pure_crystal": 18}, "3 THz": {"by_the_defects": 36, "by_their_mass_alone": 13, "by_their_bonds_alone": 26, "in_the_pure_crystal": 58}, "4 THz": {"by_the_defects": 18, "by_their_mass_alone": 16, "by_their_bonds_alone": 34, "in_the_pure_crystal": 53}}}, "lowest_resonance": "none up to 5 THz, below which over 90% of the pure crystal's heat is carried", "the_guest's_neighbours": [{"to": "4 Ge", "distance_Å": 2.53, "stretching_constant_eV_per_Å2": 1.3}], "Ge's_neighbours_in_the_pure_crystal": [{"to": "4 Ge", "distance_Å": 2.46, "stretching_constant_eV_per_Å2": 7.2}], "principal_stiffnesses_against_moving_that_atom_alone_eV_per_Å2": {"S": [5.7, 5.7, 5.7], "Ge in the pure crystal": [12.1, 12.1, 12.1]}}, "PBEsol": {"mean_conductivity_at_300_K_without_free_carriers_W_per_m_K": {"pure": 48.4, "1e17 per cm³": 48.4, "1e18 per cm³": 48.3, "1e19 per cm³": 46.9, "1e20 per cm³": 38.2, "1e21 per cm³": 18.8}, "defects_per_cm3_that_lower_it_by": {"a tenth": 3.7e+19, "half": 5.3e+20}, "with_1e20_defects_per_cm3": {"fall_at_300_K_percent": 21, "added_thermal_resistivity_at_300_K_m_K_per_kW": 5.5, "conductivity_at_300_K_with_part_of_the_scattering_W_per_m_K": {"the change of mass alone": 45.0, "the change of the bonds alone": 38.7}, "other_conductivities_W_per_m_K": {"at 200 K": {"pure": 77.1, "with_defects": 56.1}, "at 400 K": {"pure": 35.0, "with_defects": 29.0}, "at 600 K": {"pure": 21.8, "with_defects": 19.1}, "with boundaries that limit free paths to 20 nm, at 300 K": {"pure": 7.3, "with_defects": 6.3}, "with boundaries that limit free paths to 100 nm, at 300 K": {"pure": 16.0, "with_defects": 12.5}, "with boundaries that limit free paths to 1000 nm, at 300 K": {"pure": 30.3, "with_defects": 22.7}}, "below_which_half_of_the_heat_is_carried_by_relaxation_times_at_300_K": {"frequency_THz": {"pure": 1.4}, "free_path_nm": {"pure": 370}}, "mean_scattering_rates_of_phonons_at_300_K_per_ns": {"0.5 THz": {"by_the_defects": 0.031, "by_their_mass_alone": 0.0043, "by_their_bonds_alone": 0.027, "in_the_pure_crystal": 0.77}, "1 THz": {"by_the_defects": 0.48, "by_their_mass_alone": 0.074, "by_their_bonds_alone": 0.44, "in_the_pure_crystal": 3.5}, "1.5 THz": {"by_the_defects": 2.9, "by_their_mass_alone": 0.54, "by_their_bonds_alone": 2.9, "in_the_pure_crystal": 12}, "2 THz": {"by_the_defects": 26, "by_their_mass_alone": 3.6, "by_their_bonds_alone": 24, "in_the_pure_crystal": 34}, "3 THz": {"by_the_defects": 21, "by_their_mass_alone": 15, "by_their_bonds_alone": 14, "in_the_pure_crystal": 80}, "4 THz": {"by_the_defects": 20, "by_their_mass_alone": 3.3, "by_their_bonds_alone": 98, "in_the_pure_crystal": 99}}}, "lowest_resonance": "none up to 4.3 THz, below which over 90% of the pure crystal's heat is carried", "the_guest's_neighbours": [{"to": "4 Ge", "distance_Å": 2.53, "stretching_constant_eV_per_Å2": 1.3}], "Ge's_neighbours_in_the_pure_crystal": [{"to": "4 Ge", "distance_Å": 2.47, "stretching_constant_eV_per_Å2": 6.6}], "principal_stiffnesses_against_moving_that_atom_alone_eV_per_Å2": {"S": [4.9, 4.9, 4.9], "Ge in the pure crystal": [10.9, 10.9, 10.9]}}}, "agreement": "At 300 K, 1e20 of these defects per cm³ lower the mean conductivity by 25% in r²SCAN, 25% in HSE06 and 21% in PBEsol. So the methods agree closely on the added resistivity, whose largest value is 1.11 times the smallest. Beside that of the Ge that it replaces, the guest's mean stiffness is 57% lower in r²SCAN, 53% lower in HSE06 and 55% lower in PBEsol. In every method the change of the bonds alone scatters more than that of mass. None of them has a resonance in the range that was searched.", "structure": {"host": {"cell_in_Å": {"r²SCAN": {"a": 5.68}, "HSE06": {"a": 5.675}, "PBEsol": {"a": 5.701}}, "sites_in_r²SCAN": [["Ge", "8a", 0.125, 0.125, 0.125]], "origin_choice": 2, "starting_structure": "a measured one from the Crystallography Open Database"}, "the_guest's_place_in_r²SCAN_as_fractions_of_the_cell": [0.125, 0.125, 0.125], "nearby_atoms_in_r²SCAN_in_Å_from_the_guest_with_x_along_a_and_y_in_the_plane_of_a_and_b": [["S", 0.0, 0.0, 0.0], ["Ge", 1.46, -1.46, 1.47], ["Ge", 1.46, 1.47, -1.46], ["Ge", -1.47, 1.47, 1.47], ["Ge", -1.47, -1.46, -1.46], ["Ge", 0.04, 2.85, 2.85], ["Ge", 0.04, -2.85, -2.85], ["Ge", -2.85, -2.85, 0.04], ["Ge", -2.85, -0.04, 2.85], ["Ge", 2.85, 2.85, 0.04], ["Ge", 2.85, -0.04, -2.85], ["Ge", -0.04, 2.85, -2.85], ["Ge", -2.85, 0.04, -2.85], ["Ge", -2.85, 2.85, -0.04], ["Ge", -0.04, -2.85, 2.85], ["Ge", 2.85, -2.85, -0.04], ["Ge", 2.85, 0.04, 2.85]]}, "notes": {"on all the methods": ["These values are for this defect alone, spread at random, with no clusters or precipitates. The higher concentrations may be far more than the crystal can dissolve.", "A charged defect comes with free carriers or with other defects that balance its charge, and their own scattering is left out, as is any heat that carriers conduct. For a shallow dopant, the free carriers can scatter more than the dopant does.", "Spin–orbit coupling is left out.", "In r²SCAN, the added resistivity at 1e20 per cm³ changes by 1.8% without the finest mesh of wavevectors, by relaxation times, and by 7.2% if the second neighbours' own force constants come from the strain alone.", "In the small supercell, one k-point leaves a force of up to 0.15 eV/Å in r²SCAN on the structure that was relaxed with several. So the defect feels its periodic images strongly there, and the other methods' differences from r²SCAN are less sure.", "The pure crystal's band gap closes, or nearly so, at Γ in PBEsol. The supercells' k-points avoid Γ, and have a gap.", "The pure crystal's own force constants and scattering rates were calculated once beforehand, in 178 core-hours, which the runs below leave out.", "VASP prints its BRMIX warning once in a charged cell's first, rough run, since that starts from neutral atoms' density. That one is harmless."], "on r²SCAN": ["Left free, it lost some of the symmetry of r²SCAN's structure in the small supercell, but gained only 2 meV by that. The single k-point lacks that symmetry too and is the likely cause, so it was relaxed again with the symmetry held, and that is the structure used."], "on PBEsol": ["Force constants that should be equal differ from their mean by up to 0.34 eV/Å², or 3.1% of a host atom's stiffness, so they are rough.", "Its highest filled level lies only 0.27 eV below the lowest empty one of that spin. The force constants are sensitive to that gap, and phonons may also scatter by exciting the electrons, which is left out."]}, "run_times": ["r²SCAN relaxation in VASP, 3 runs (64 to 216 atoms): 762 to 994 s each on 32 vCPUs (AMD EPYC, Intel Xeon).", "r²SCAN relaxation in VASP (64 atoms): 74 s on 16 vCPUs (Intel Xeon).", "r²SCAN force constants in VASP (64 atoms): 841 s on 16 vCPUs (Intel Xeon).", "the change in the force constants, and the supercell's stability, 4 runs: 2 s each on 4 vCPUs (AMD EPYC).", "r²SCAN force constants in VASP, 2 runs (216 atoms): 1,201 to 1,631 s each on 32 vCPUs (AMD EPYC, Intel Xeon).", "the T-matrix, and the Boltzmann equation in phono3py, 3 runs: 282 to 395 s each on 16 vCPUs (AMD EPYC, Intel Xeon).", "the scattering's phase shifts, for any resonances, 3 runs: 97 to 100 s each on 16 vCPUs (Intel Xeon).", "HSE06 relaxation in VASP (64 atoms): 357 s on 16 vCPUs (Intel Xeon).", "HSE06 force constants in VASP (64 atoms): 858 s on 16 vCPUs (Intel Xeon).", "PBEsol relaxation in VASP (64 atoms): 98 s on 16 vCPUs (Intel Xeon).", "PBEsol force constants in VASP (64 atoms): 211 s on 16 vCPUs (AMD EPYC)."]}